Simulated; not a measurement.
{"formula": "Ca5Ga2Sb6", "space_group": "Pbam", "property": "surface energy and band edges", "of": {"face": "(0 1 0)", "termination": "half a plane of Ca, with Ca at 0.22 Å and Sb at 1.29 Å beneath it as cut"}, "method": {"name": "r²SCAN+rVV10 on a slab, with HSE06 for the band edges that are marked so", "program": "dft", "known_error": "In our tests on ten faces, ionisation energies were on average 0.4 eV off in HSE06 and 0.8 in r²SCAN, and up to 1.1 and 1.7 too low (MgO), and seven faces' affinities 0.3 and 0.4 eV off on average, and up to 0.9 and 1.2; the surface energy is untested."}, "notes": ["The band edges given are the crystal's own.", "The surface stress is rough: in our test on one face of a metal, it went from 0.8 to 1.9 N/m with the mesh and the thickness.", "The cut leaves half of one plane on each side, and a face that ends in a whole plane can have very different values.", "The cut breaks 16.8 Ca–Sb (3.16 to 3.36 Å) and 1.9 Sb–Sb (2.85 Å) bonds per nm², besides 1.9 Ca–Ca (3.63 Å) contacts, for the two new faces together.", "The slab is bare and stoichiometric. A learned potential (PET-OMat) chose its cut and starting positions, from which r²SCAN+rVV10 relaxed it, with its middle held. A reconstruction may have been missed.", "The remaining notes are on the crystal's structure and ground state.", "The ground state's band edges weren't searched for again with spin–orbit coupling, so its gap with that may be too wide. The ground state's two gaps alone don't show whether spin–orbit coupling has inverted the bands."], "caution": "Some of these results are doubtful; see the notes after them.", "values": {"surface_energy_J_per_m2": 0.76, "ionisation_energy_eV": 3.06, "electron_affinity_eV": 2.95, "ionisation_energy_hse06_eV": 3.16, "electron_affinity_hse06_eV": 2.79, "work_function_eV": 3.27, "gap_at_face_eV": 0.0, "tensile_surface_stress_averaged_over_directions_N_per_m": 0.4, "outer_atoms_move_out_from_slab_middle_A": {"Ca": -0.29}}, "structure": {"cell": {"a": 12.056, "b": 13.959, "c": 4.439}, "sites": [["Ca", "2a", 0, 0, 0], ["Ca", "4g", 0.0914, 0.2475, 0], ["Ca", "4g", 0.1726, 0.516, 0], ["Ga", "4h", 0.1704, 0.7113, 0.5], ["Sb", "4g", 0.1624, 0.8219, 0], ["Sb", "4h", 0.0242, 0.4002, 0.5], ["Sb", "4h", 0.1553, 0.0922, 0.5]], "relaxed_in": "r²SCAN+rVV10", "starting_structure": "a calculated one from the Materials Project", "slab": {"atoms": 104, "thickness_A": 27.9, "surface_cell": {"a": 8.88, "b": 12.06, "gamma": 90.0}}}, "ground_state": {"method": "r²SCAN+rVV10", "program": "dft", "energy_above_hull_meV_per_atom": 0, "magnetic_order": "none"}, "notes_on_the_results": {"notes": ["The face has states of its own at the Fermi level. Moments or a larger reconstruction could open a gap and lower the energy.", "In the slab's middle the Fermi level lies 0.2 eV under the crystal's gap. In a thick crystal, charge would pass between the face and the inside and bend the bands, so the ionisation energy and the affinity may be too low by about as much.", "HSE06 was run on a mesh that is coarse for a slab with no gap, so its band edges are less sure.", "The values leave out spin–orbit coupling, which takes the crystal's gap from 0.11 to 0.07 eV, and can move both band edges. If it inverts the bands, the real face may have states that cross the gap.", "Another cut of this face gives 0.78 J/m², as the mean of its two sides.", "The remaining notes are on the crystal's structure and ground state.", "In r²SCAN+rVV10, a gap as narrow as this crystal's is often half the real one, or less."]}, "run_times": {"this_property": ["The learned potential PET-OMat, first guess at the structure, which DFT may not use (26 atoms): 10 s on 4 vCPUs (AMD EPYC).", "The learned potential PET-OMat, screening and relaxations of candidate slabs, 4 runs (at most 128 atoms): from 95 s (1 face) to 10 min (13 faces) on 16 vCPUs (AMD EPYC), summing to 17 min.", "r²SCAN+rVV10 relaxation in a fixed cell, 12 runs (cell with vacuum): from 29 s (26 atoms, 10 k-points, 6 steps) to 3.3 min (104 atoms, 15 k-points, 5 steps) on 16 vCPUs (AMD EPYC), summing to 20 min.", "r²SCAN+rVV10 single point, 19 runs: from 16 s (26 atoms, 10 k-points, cell with vacuum) to 4.3 min (104 atoms, 35 k-points, cell with vacuum) on 16 vCPUs (AMD EPYC), summing to 27 min.", "HSE06 single point with band energies (26 atoms, 12 k-points, bands at 3 k-points): 34 s on 32 vCPUs (AMD EPYC).", "HSE06 single point with band energies, 2 runs (26 atoms, 12 k-points): 60 s (bands at 6 k-points) and 79 s (bands at 7 k-points) on 32 vCPUs (AMD EPYC).", "r²SCAN+rVV10 single point with band energies, 3 runs: from 12 s (26 atoms, 24 k-points, bands at 1 k-point) to 4.2 min (52 atoms, 52 k-points, bands at 21 k-points, cell with vacuum) on 16 vCPUs (AMD EPYC), summing to 4.6 min.", "HSE06 single point, 4 runs (cell with vacuum): from 89 s (26 atoms, 10 k-points) to 10 min (52 atoms, 10 k-points) on 16 vCPUs (AMD EPYC), summing to 21 min.", "Together these used 25 vCPU-hours.", "These runs were for 4 cuts of its faces together."]}}